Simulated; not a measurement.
{"step": "SiH3Cl* → SiH3* + Cl*", "face": "Mo(110)", "about": "Part of a network of reactions for the thermal atomic layer deposition of Mo on itself. The slab was cut from the crystal at rev-vdW-DF2's lattice (a = 3.149 Å), and is 6.7 Å thick, with its lowest 50% of atoms held. In rev-vdW-DF2's tests of this slab with Cl, CO and an adatom, a finer k-mesh than the energies' moved an energy of adsorption by up to 0.03 eV (1.5%), a wider cell (where the site was the same) by 0.02 eV (0.8%), and more held layers by 0.02 eV (0.9%), where the percentages are of those energies' mean size. ", "method": "Plane-wave PAW DFT in our DFT code. rev-vdW-DF2 made the structures and vibrations, from starts that learned potentials proposed, and r²SCAN+rVV10, optB88-vdW and RPBE are single points on those structures. optB88-vdW is close kin to rev-vdW-DF2, so their agreement shows little, and RPBE has no dispersion, so it binds large fragments too weakly. A star marks what is adsorbed. Each fragment is alone in its cell on a clean face, where a film that grows is crowded and rough. Energies are electronic, with no zero-point energy unless they say so. The slab is Mo64, with its lowest 32 atoms held, in a cell of 1.12 nm² by 22.5 Å, with a dipole correction. Its k-mesh is 2×2 shifted for structures and 3×3 for energies, which are extrapolated from a Gaussian smearing of 0.2 eV. Each energy had a search for lower electronic states. rev-vdW-DF2's also tested for a magnet, and the other methods have spin only where it found one. Wavenumbers are with the slab held still, so by the reduced mass the stretch of a bond to one of its atoms is too low, by up to about half where that atom is much the lighter. Reactants and products are each at their lowest found, and apart, from runs that aren't among those timed here. For a metal complex that any cycle doses, a whole silane, H2, O2, O3 and N2O, that is only among the forms in which it lands from the gas. Free molecules and solids were relaxed in rev-vdW-DF2 too, in cells and meshes of their own, and each method has one cutoff for them and the slab. Atoms count as bonded within 1.22 times the sum of their covalent radii plus 0.1 Å, and hollows of different stacking aren't told apart.", "search": "The learned potential PET-MAD began 18 scans and 40 guesses with the bonds half made, and refined the lowest, which it also tried at 24 other places. Another learned potential climbed from 32 copies of the lowest tops. DFT tried 2 of the lowest paths, and a lower one may exist. Moves between sites and conformers are taken to be faster than the step. One calculator jumped between all these structures, which is the likely cause of any warning on its trajectory's energy.", "known_errors": ["Against 15 barriers of small molecules on Ru, Rh, Ir and NiAl, derived from measurements (three are those of functionals that match molecular beams, one of them RPBE), the mean absolute error was 0.41 eV (46% of the mean size) in rev-vdW-DF2, 0.50 (55%) in r²SCAN+rVV10, 0.35 (39%) in optB88-vdW and 0.16 (18%) in RPBE. On average rev-vdW-DF2 put the 7 from the gas 0.56 eV (77%) too low, the 5 splittings on the surface 0.29 eV (31%) too low and the 3 recombinations 0.28 eV (22%) too high. In rev-vdW-DF2, 29 differences between them of over 0.2 eV (0.87 on average) were 58% off, and 86% had the right sign. So rev-vdW-DF2 missed our pass mark (0.2 eV and 25%, with differences under 50% off and 85% right in sign). RPBE met it. Trends between faces are barely tested. No measured case had a halogen, a precursor or a large ligand, or was on Mo or a silicide.", "A random 162 steps were searched again on PET-MAD alone, about three times as hard and from another seed. In rev-vdW-DF2 its top was over 0.1 eV lower (about 14% of a typical barrier) in 24, and that much higher in 11. Only 10 of the lower ones were converged saddles that lead to the products, and those were at most 0.5 eV lower.", "As a test of the program alone, VASP made r²SCAN+rVV10 single points on the same structures for 1099 steps of smaller fragments without spin. Its barriers differed from our DFT code's by a mean 0.004 eV (0.6% of their mean size), and by at most 0.03."], "outcome": "The top is a saddle that was converged on DFT's forces, with a negative curvature along its mode. DFT relaxations from its two sides gave the structures before and after it. Those could stop at 0.05 eV/Å, so either may be a shelf and no true minimum. The saddle's mode hardly changes the reacting Si–Cl distance, so it's mainly another motion, such as a turn, a slide or an approach to the slab.", "top_above_the_reactants_eV": {"rev-vdW-DF2": 0.38, "r²SCAN+rVV10": 0.42, "optB88-vdW": 0.32, "RPBE": 0.37, "range": "0.10 eV, 27% of their mean size (0.10 eV without RPBE)"}, "top_above_the_free_molecule_eV": {"rev-vdW-DF2": -2.14, "r²SCAN+rVV10": -2.42, "optB88-vdW": -2.01, "RPBE": -1.45, "range": "0.97 eV, 48% of their mean size (0.41 eV without RPBE)", "signs": "agree"}, "reaction_energy_eV": {"rev-vdW-DF2": -0.99, "r²SCAN+rVV10": -1.03, "optB88-vdW": -1.0, "RPBE": -0.74, "range": "0.29 eV, 31% of their mean size (0.04 eV without RPBE)", "signs": "agree"}, "rates": {"about": "By transition-state theory, at kT/h over the highest in free energy of the top and the two sides, with no tunnelling, diffusion or count of equivalent paths. Where two fragments meet, a constant is per site, and is to be multiplied by both coverages. The adsorbate's atoms vibrate harmonically on a rigid slab, with imaginary modes and those under 50 cm⁻¹ raised to that, which understates the entropy of what is loosely bound.", "°C": [200, 300, 400], "forward": {"rev-vdW-DF2_zero_point_change_to_the_top_eV": 0.01, "rev-vdW-DF2_prefactor_over_the_top_at_300_°C_per_s": "2.0e+12", "log10_rate_constant_per_s": {"rev-vdW-DF2": [8.1, 8.9, 9.4], "r²SCAN+rVV10": [7.6, 8.5, 9.0], "optB88-vdW": [8.7, 9.3, 9.8], "RPBE": [8.2, 8.9, 9.4], "range": [1.1, 0.8, 0.8], "range_without_RPBE": [1.1, 0.8, 0.8]}}, "backward": {"rev-vdW-DF2_zero_point_change_to_the_top_eV": 0.02, "rev-vdW-DF2_prefactor_over_the_top_at_300_°C_per_s": "3.3e+12", "log10_rate_constant_per_s": {"rev-vdW-DF2": [-2.2, 0.4, 2.2], "r²SCAN+rVV10": [-3.1, -0.4, 1.5], "optB88-vdW": [-1.8, 0.7, 2.4], "RPBE": [0.6, 2.6, 4.1], "range": [3.7, 3.0, 2.6], "range_without_RPBE": [1.3, 1.1, 0.9]}}, "from_the_gas": {"about": "Of an ideal gas that is trapped at every collision, and then either leaves or takes this step, on 15 sites a nm².", "collisions_per_site_and_s_at_10_Pa": [9900.0, 9000.0, 8300.0], "log10_chance_per_collision": {"rev-vdW-DF2": [0.0, 0.0, 0.0], "r²SCAN+rVV10": [0.0, 0.0, 0.0], "optB88-vdW": [0.0, 0.0, 0.0], "RPBE": [0.0, 0.0, 0.0], "range": [0.0, 0.0, 0.0], "range_without_RPBE": [0.0, 0.0, 0.0]}}}, "in_rev-vdW-DF2": {"apart": {"SiH3Cl*": "Si to 3 Mo; H to 1 Mo (×3)", "Cl*": "Cl to 3 Mo", "SiH3*": "Si to 3 Mo; H to 1 Mo (×2)"}, "along_the_path": {"before": {"eV_against_the_top_on_the_structures_mesh": -0.4, "parting_Si1–Cl5_Å": 2.07, "bonded": "Si to 3 Mo; H to 1 Mo (×3)"}, "top": {"eV_against_the_top_on_the_structures_mesh": 0.0, "parting_Si1–Cl5_Å": 2.11, "bonded": "Si to 4 Mo; H to 1 Mo (×2)"}, "after": {"eV_against_the_top_on_the_structures_mesh": -1.37, "parting_Si1–Cl5_Å": 3.9, "bonded": "Si to 4 Mo; H to 1 Mo (×2); Cl to 3 Mo"}}, "at_the_top": {"bonds_to_the_slab_Å": {"Si1–Mo(s)": [2.54, 2.54, 2.89, 3.17], "H3–Mo(s)": [1.81], "H4–Mo(s)": [1.81]}, "own_bonds_Å": {"Si1–H2": 1.52, "Si1–H3": 1.74, "Si1–H4": 1.74, "Si1–Cl5": 2.11}, "bader_charge_e": -0.66, "bader_charges_e": {"Si1": 1.7, "H2": -0.63, "H3": -0.5, "H4": -0.5, "Cl5": -0.74}, "work_function_eV": {"clean": 4.84, "with_it": 5.09}, "d_band_centre_of_the_bonded_atoms_when_clean_eV": -0.21, "largest_move_of_a_slab_atom_Å": 0.07, "wavenumbers_cm-1": "74i 62 130 215 239 376 441 473 572 718 972 1041 1548 1558 1980", "structure_Å": "Si1 0.00 0.00 2.02; H2 -1.10 0.78 2.72; H3 -0.99 -1.42 1.84; H4 1.01 1.40 1.84; Cl5 1.17 -0.83 3.56; Mo(s) -0.73 -1.42 0.04; Mo(s) -1.70 1.20 0.02; Mo(s) 2.02 -1.43 0.03; Mo(s) 1.10 1.16 0.04"}}, "doubts": ["Some of these results are doubtful; see the notes after them."], "notes_on_the_results": {"doubts": ["On PET-MAD the molecule broke as it landed in 38 of 40 tries, so it probably also has a faster way to split than this one."]}, "run_times": ["a search for a fragment's poses with the learned potential PET-MAD (69 atoms): 214 s on 16 vCPUs (AMD EPYC).", "a search for a step's saddles with the learned potential PET-MAD (69 atoms): 537 s on 16 vCPUs (AMD EPYC).", "rev-vdW-DF2 search for a saddle and its ends in our DFT code, with the learned potential PET-MAD choosing the steps, 2 runs (69 atoms): 368 to 462 s each on 16 vCPUs (AMD EPYC).", "rev-vdW-DF2 relaxation of a slab in our DFT code (64 atoms): 29 s on 16 vCPUs (AMD EPYC).", "rev-vdW-DF2 single point on a slab in our DFT code, with a search for lower electronic states, 3 runs (64 to 69 atoms): 19 to 242 s each on 16 vCPUs (AMD EPYC).", "r²SCAN+rVV10 single point on a slab in our DFT code, with a search for lower electronic states, 2 runs (64 to 69 atoms): 112 to 123 s each on 16 vCPUs (AMD EPYC).", "optB88-vdW single point on a slab in our DFT code, with a search for lower electronic states, 2 runs (64 to 69 atoms): 37 to 56 s each on 16 vCPUs (AMD EPYC).", "RPBE single point on a slab in our DFT code, with a search for lower electronic states, 2 runs (64 to 69 atoms): 32 to 56 s each on 16 vCPUs (AMD EPYC).", "searches for saddles and their ends with a learned potential, and not DFT (69 atoms): 23 s on one shared H100.", "rev-vdW-DF2 force constants of an adsorbate by finite differences in our DFT code (69 atoms): 283 s on 16 vCPUs (AMD EPYC)."]}